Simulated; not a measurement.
{"formula": "KCoF3", "space_group": "Pm-3m", "property": "the elastic constants, and the bulk, shear and Young's moduli", "method": {"name": "small strains, starting from the crystal as relaxed in vdW-DF-cx", "program": "VASP 6.6.1", "run_in": "vdW-DF-cx", "as_run": ["VASP strained the relaxed crystal, in vdW-DF-cx."], "in_general": "The cell is strained slightly along each independent direction, its atoms are relaxed, and the elastic constants are read from the stresses, in the ground state's own method and magnetic order. The moduli are Hill's means for a dense polycrystal at 0 K. They say how a perfect crystal gives at first, and nothing of when it yields or breaks. Our DFT code, VASP or ABINIT gives the forces and stresses, and our own scripts fit the constants to them. Outside our DFT code they also relax the atoms, and they correct VASP's stress for its cutoff."}, "notes": ["VASP strained the relaxed crystal, in vdW-DF-cx."], "caution": "Some of these results are doubtful; see the notes after them.", "values": {"bulk_modulus_in_GPa": null, "shear_modulus_in_GPa": null, "Young's_modulus_in_GPa": null}, "structure": {"cell": {"a": 4.056}, "sites": [["K", "1a", 0, 0, 0], ["Co", "1b", 0.5, 0.5, 0.5], ["F", "3c", 0, 0.5, 0.5]], "relaxed_in": "vdW-DF-cx", "starting_structure": "a measured one from the Crystallography Open Database"}, "notes_on_the_results": {"notes": ["Stiffness: no reliable result. The energy jumps in a strained cell, as it does where the electrons end in another state, so the stresses give no reliable elastic constants.", "A linear fit to the stresses all the same gives, in GPa, C₁₁ = −45.0, C₁₂ = 113, C₄₄ = 18.5 (atoms relaxed under strains of about 1%, averaged over magnetic domains). By those the crystal would be mechanically unstable. These numbers may be far off, and don't count as results."]}, "run_times": {"this_calculation": ["The learned potential PET-OMat, finite-difference Hessian to precondition DFT's relaxation, 5 runs (10 atoms): 1 s each on 4 vCPUs (Intel Xeon), summing to 5 s.", "VASP, vdW-DF-cx relaxation in a fixed cell for the elastic constants, 5 runs (10 atoms, 10×10×10 k-mesh, spin-polarised, 1 step): 5.5 to 36 min each on 16 vCPUs, summing to 1.8 h.", "Together these used 29 vCPU-hours."]}}